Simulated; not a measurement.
{"material": "amorphous Si₆₂Mg₃₈ oxide", "family": "silicate, aluminate and oxynitride glasses", "design": {"Al": 0, "Mg": 38, "Sr": 0, "La": 0, "Y": 0, "Sc": 0, "Ta": 0, "Ti": 0, "nitrogen": 0}, "nominal_atomic_percent": {"Si": 23.66, "Mg": 14.5, "O": 61.83}, "method": "A learned potential (a NEP fitted to r²SCAN) cooled 16 melts of about 400 atoms from 3972 K at 7 K/ps in LAMMPS. Anions were kept from pairing in the melts, and any percentage of N in the name is of the anions. The densities and neighbours are the potential's, at 300 K, over the 16 that stayed amorphous. The mean coordination counts the anions around a cation, which lie within 2.7 Å of Mg and 2.1 Å of Si. The neighbours are counted in the same way. The rest are means over small cells, which the potential quenched faster. r²SCAN in the DFT code relaxed the atoms without spin, in a cell whose volume the potential had set, and HSE06 was run on the result. A gap lies between a cell's highest filled and lowest empty levels at Γ, so tail and defect states count. The formation energy is from the elements' crystals and O₂ and N₂ molecules, with no correction. The quench is many orders of magnitude faster than any real melt's, and the glass has no hydrogen or pores, so a deposited film may be denser or lighter. This composition may crystallise or unmix when it is really melted.", "check_against_measurements": {"summary": "This method's density was compared with 56 measurements on bulk silicate, aluminate and oxynitride glasses, of which 23 were new after the potential's last refit. It was 4% low on average and 11% low at worst, in the only glass with Ta, and a change between two glasses was off by 3.7% (root mean square). Only one glass had Ti, and every one with nitrogen also had Mg, Sr, Sc, Y or La. The number density is the same quantity over the known mean mass, so it has the same errors. No deposited film was compared, and nor was any gap, formation energy or coordination number.", "properties": {"density": {"bar": "met", "least_change_taken_as_resolved": "8%"}, "number density": {"bar": "met", "least_change_taken_as_resolved": "8%"}}}, "density_g_per_cm3": {"mean": 2.482, "standard_error": 0.01}, "atoms_per_nm3": {"mean": 74.498, "standard_error": 0.31}, "mean_coordination": {"mean": 4.25, "standard_error": 0.01}, "formation_energy_ev_per_atom": {"mean": -2.91, "standard_error": 0.004}, "r2scan_gap_ev": {"mean": 4.41, "standard_error": 0.09}, "hse06_gap_ev": {"mean": 5.514, "standard_error": 0.093}, "each_glass_density_g_per_cm3": [2.521, 2.44, 2.537, 2.533, 2.458, 2.429, 2.521, 2.446, 2.529, 2.477, 2.534, 2.477, 2.452, 2.421, 2.485, 2.452], "neighbours": {"Mg": {"O": {"number": 4.654, "distance_angstrom": 2.076}}, "Si": {"O": {"number": 4.003, "distance_angstrom": 1.631}}}, "small_cells": {"asked": 6, "relaxed": 6, "with_hse06": 6, "whose_relaxation_ended_early": 0, "with_crystalline_order": 0}, "run_times": ["a learned potential's quench at 7 K/ps in LAMMPS, 4 melts to a run, 4 runs (398 to 401 atoms): 5,497 to 5,603 s each on 4 vCPUs (AMD EPYC).", "a learned potential's quench of 6 small cells in LAMMPS (81 atoms): 193 s on 4 vCPUs (AMD EPYC).", "r²SCAN relaxation, 6 runs (79 to 81 atoms): 34 to 77 s each on 16 vCPUs (Intel Xeon).", "r²SCAN single point, 6 runs (79 to 81 atoms): 8 to 13 s each on 16 vCPUs (Intel Xeon).", "HSE06 single point, 6 runs (79 to 81 atoms): 16 to 36 s each on 16 vCPUs (Intel Xeon)."]}